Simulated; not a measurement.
{"formula": "AgCdTeBr", "space_group": "R3m", "property": "effective masses", "method": {"name": "r²SCAN+rVV10 without spin–orbit coupling or phonons, as the bare bands' conductivity masses, averaged over each edge's carriers at 300 K", "program": "The DFT code and BoltzTraP2 26.3.1", "known_error": "In our tests against HSE06 with spin–orbit coupling, r²SCAN's mean masses were 8% off for the electrons of 12 semiconductors and 13% off for the holes of nine, which were mostly too light."}, "notes": ["A carrier's mass is the harmonic mean over directions.", "The distance to the next band is the least at one k-point, among the states within 0.1 eV of the edge.", "Spin–orbit coupling on its heavy atoms can change the masses markedly.", "Spin–orbit coupling splits a degenerate valence top, and can make the holes' density-of-states mass lighter.", "The remaining notes are on the crystal's structure and ground state.", "r²SCAN+rVV10 puts Cu's and Ag's filled d levels too high, so such a compound's gap is typically 0.6 to 1.1 eV too narrow, and can close.", "With spin–orbit coupling a gap in r²SCAN+rVV10 is usually too narrow, so it needn't be nearer the real one than the gap without."], "structure": {"cell": {"a": 4.548, "c": 21.746}, "sites": [["Ag", "3a", 0, 0, 0], ["Cd", "3a", 0, 0, 0.4977], ["Te", "3a", 0, 0, 0.1247], ["Br", "3a", 0, 0, 0.6235]], "relaxed_in": "r²SCAN+rVV10", "starting_structure": "a calculated one from the Alexandria database"}, "values": {"electron_mass_mₑ": 0.16, "electron_masses_by_direction_mₑ": {"in the ab plane": 0.16, "along c": 0.17}, "electron_density_of_states_mass_mₑ": 0.15, "effective_density_of_conduction_states_at_300_K_per_cm3": 1.5e+18, "conduction_bottom_at": "Γ", "distance_to_the_next_conduction_band_eV": 1.35, "hole_mass_mₑ": 0.59, "hole_masses_by_direction_mₑ": {"in the ab plane": 0.42, "along c": 3.1}, "hole_density_of_states_mass_mₑ": 1.3, "effective_density_of_valence_states_at_300_K_per_cm3": 3.8e+19, "valence_top_at": "Γ", "distance_to_the_next_valence_band_eV": 0.0}, "ground_state": {"method": "r²SCAN+rVV10", "program": "dft", "energy_above_hull_meV_per_atom": 112, "magnetic_order": "none"}, "notes_on_the_results": {"notes": ["Two bands meet at the valence top, to within 5 meV."]}, "run_times": {"this_property": ["r²SCAN+rVV10 single point with band energies, 4 runs (4 atoms, 108 k-points): from 15 s (bands at 58 k-points) to 20 s (bands at 215 k-points) on 4 vCPUs (Intel Xeon), summing to 66 s.", "r²SCAN+rVV10 single point with band energies, 2 runs (4 atoms, 108 k-points, bands at 320 k-points): 7 to 8 s each on 16 vCPUs (Intel Xeon).", "BoltzTraP2, band interpolation and Boltzmann transport (4 atoms, 4 bands, 522 irreducible k-points): 24 s on 4 vCPUs (AMD EPYC).", "Together these used 10 vCPU-minutes."]}}